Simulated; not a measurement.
{"material": "amorphous SiO₂/largely crystalline HfO₂ with an oxide layer of 75% Mo and 25% Gd", "family": "dipole layers between amorphous silica and largely crystalline hafnia", "design": {"dopant": "Mo", "codopant": "Gd", "share": 25}, "added_cations_1e14_per_cm2": {"Gd": 1.81, "Mo": 5.44}, "method": "Learned potentials made this structure. NEP89 quenched the two films, and PET-MAD relaxed them, and then, with every mass set to 25 u, melted the middle of the stack at 5000 K, held it at 3200 K for 4.5 ps, cooled it to 1400 K in 9 ps and then to 100 K, and relaxed it. r²SCAN in VASP at 420 eV (PAW, Γ point, dipole correction) then relaxed it for up to 12 steps, towards 0.12 eV/Å. Atoms tagged 0 stayed where the potentials put them, and those tagged 2 moved as one body. A threshold shift is the vacuum step of a blank, which is the same stack with a layer of HfO₂, less this stack's. The learned potential is poor for open 4f shells, so it melted Y in place of Gd, and only the DFT relaxation tells the two apart. There Gd is trivalent, with its 4f electrons held in the core, so their levels are left out of the gap. Our DFT code has no PAW file of Eu, Gd or Yb with 4f in the core, so VASP calculated these cells. The undoped ones are our DFT code's.", "check_against_measurements": "This method missed its check: for six elements, differences between mean shifts were 0.32 V off, where 0.25 was allowed and predicting no change gives 0.44. That supports a large change's direction, and not its size. The other quantities are unchecked. Measured with Gd alone, in other stacks: about −0.35 V from a cap of unknown dose, though +0.11 V without the gate's silicon overlayer (Caraveo-Frescas et al., Applied Physics Letters, 2012). No measured shift was compared for Mo.", "limits": "There is no silicon channel, gate metal or fixed charge, and the layer was put at the interface by hand. The potentials have no explicit long-range electrostatics. PET-MAD's energies favour large dipoles more than r²SCAN's do, so it probably exaggerates differences between layers. The slab's free faces can set its gap. The melt's height is fixed by an assumed volume for each oxide, which the added thickness mostly repeats.", "note": "This is one small glass. Its step scatters from glass to glass by 0.6 to 1.2 V, depending on the layer, so only the mean of many is a prediction. A state's shares are of its weight inside VASP's PAW spheres, and another division would give other shares.", "zero_of_the_shifts": "The blank only adds HfO₂ to HfO₂, which should shift nothing, yet its vacuum step lies 0.26 ± 0.05 V from that of the stack with no layer, for an unknown cause. So the zero of these shifts is unsure by about that much, and those from the blank were mostly more negative than the measured ones.", "threshold_shift_of_all_cells_V": {"mean": -0.372, "standard_error": 0.076, "cells": 127, "mean_from_the_stack_with_no_layer": -0.111}, "r2SCAN": {"vacuum_step_hafnia_less_silica_eV": -0.351, "slab_gap_eV": 1.773, "highest_filled_state_shares": {"Si": 0.0, "O": 0.95, "Hf": 0.05, "Mo": 0.0, "Gd": 0.0}, "lowest_empty_state_shares": {"Si": 0.0, "O": 0.22, "Hf": 0.04, "Mo": 0.73, "Gd": 0.01}, "threshold_shift_V": -1.128, "largest_force_left_eV_per_angstrom": 0.626, "dopants": {"Gd": {"effective_coordination_number": 5.39, "oxygen_bond_angstrom": 2.286, "share_of_its_oxygens_on_Si": 0.45, "share_of_its_oxygens_on_Hf": 0.0}, "Mo": {"effective_coordination_number": 3.85, "oxygen_bond_angstrom": 1.773, "share_of_its_oxygens_on_Si": 0.09, "share_of_its_oxygens_on_Hf": 0.39}}, "Si_O_Si_bridges": 45, "oxygens_on_one_Si": 6, "O_O_bonds": 0}, "structure_from_the_learned_potentials": {"cell_angstrom": [10.5, 10.5, 31.0], "elements": "Si O Si O O O O O O Si O O Si O O O Si O O O Si O O O Si O O O O O Si O Si Si Si Si Si Si O O O O O Si Si O O O Si O O Si O Si Si O O Si O Si O O O O Si O O O O O Si O O Hf O O O O O O O O Hf Hf O Hf O O Hf O O O O O O O O O Hf Hf Hf Hf Hf Hf Hf O Hf O O O O O Hf Hf Hf Hf O O O Hf O O O Hf O O O Hf O O O O O Hf Hf O O O O Hf O Hf O O O O Mo O O Mo O O O O O Mo O Mo Mo O O O O Gd Mo O O O O O O Gd O", "tags": "00101001100001000111111100000101000011100011011011010110011001000110111021122122111211212121211222121211122111121121221122221122221212211212122111111111111111111111111111111", "positions_angstrom": [[4.132, 8.754, 6.19], [2.688, 8.373, 5.488], [10.461, 9.648, 12.751], [7.721, 10.191, 6.552], [9.603, 8.986, 13.944], [3.812, 10.216, 6.798], [1.936, 1.716, 6.309], [3.968, 2.816, 10.505], [4.209, 9.268, 12.274], [5.612, 3.394, 6.902], [0.353, 2.418, 8.398], [10.269, 0.332, 6.905], [8.254, 7.881, 8.726], [9.328, 2.595, 10.582], [8.756, 3.938, 8.161], [3.432, 5.638, 8.608], [9.342, 2.672, 8.992], [2.149, 1.108, 11.119], [1.163, 0.062, 13.348], [5.654, 0.948, 12.746], [4.11, 7.806, 11.572], [5.133, 4.94, 10.762], [8.029, 2.037, 12.892], [1.369, 6.506, 10.292], [0.407, 1.832, 6.86], [3.043, 1.366, 8.578], [9.001, 9.326, 8.708], [4.945, 4.82, 6.479], [0.233, 7.231, 5.81], [0.708, 8.588, 11.774], [9.237, 6.753, 6.248], [3.574, 7.868, 10.036], [8.638, 3.799, 6.534], [2.546, 6.866, 9.233], [3.883, 5.871, 7.054], [1.753, 7.31, 6.336], [1.351, 7.119, 11.799], [6.469, 2.363, 12.544], [4.673, 0.336, 10.338], [9.83, 2.774, 6.033], [2.514, 5.866, 6.158], [5.71, 3.415, 8.506], [0.209, 2.28, 12.693], [1.677, 1.43, 12.648], [7.04, 8.724, 6.332], [6.514, 2.692, 10.936], [0.55, 4.192, 14.676], [8.46, 1.379, 8.514], [5.421, 3.553, 10.078], [9.549, 0.148, 11.827], [4.424, 7.41, 7.078], [8.518, 7.8, 14.293], [5.634, 8.903, 5.528], [7.061, 7.821, 11.555], [9.306, 1.75, 11.954], [9.16, 6.843, 7.871], [8.917, 5.226, 5.821], [3.415, 1.34, 10.124], [7.879, 7.389, 10.218], [3.354, 1.25, 7.01], [6.888, 8.104, 7.854], [0.447, 6.323, 12.867], [7.098, 3.296, 6.237], [4.581, 2.198, 6.498], [8.854, 0.055, 7.664], [2.426, 9.594, 15.39], [5.627, 3.446, 13.38], [1.863, 7.658, 7.955], [7.961, 7.367, 12.818], [6.731, 9.428, 11.43], [5.363, 10.269, 11.698], [8.114, 7.74, 5.586], [9.227, 1.618, 25.457], [7.172, 1.62, 19.992], [7.77, 6.877, 20.032], [6.418, 1.616, 25.508], [9.228, 5.12, 25.455], [8.11, 8.684, 21.836], [1.488, 3.367, 23.696], [3.983, 8.617, 25.458], [5.283, 5.407, 21.151], [9.367, 4.063, 16.904], [1.497, 5.18, 19.664], [0.022, 10.365, 25.084], [9.819, 1.486, 17.629], [3.935, 6.857, 21.42], [3.978, 1.623, 25.453], [0.134, 8.678, 21.503], [7.855, 1.618, 23.985], [8.314, 10.38, 19.833], [4.019, 6.866, 23.499], [6.924, 3.886, 15.644], [9.234, 8.619, 25.458], [2.922, 6.952, 12.319], [2.806, 5.131, 21.907], [3.975, 5.12, 25.459], [6.417, 5.116, 25.509], [4.013, 3.374, 23.499], [6.988, 4.934, 20.289], [5.272, 6.867, 25.084], [6.953, 8.819, 20.131], [2.607, 5.118, 23.983], [9.707, 3.264, 21.429], [9.466, 6.891, 21.29], [1.533, 8.586, 19.953], [6.738, 3.368, 23.695], [0.025, 6.867, 25.08], [8.39, 3.384, 19.848], [1.443, 8.532, 17.837], [8.082, 1.627, 21.822], [0.162, 1.588, 21.768], [9.264, 3.366, 23.501], [0.166, 5.575, 16.094], [3.998, 3.509, 21.248], [7.855, 5.118, 23.984], [4.03, 10.264, 21.241], [9.267, 10.366, 23.5], [1.168, 5.118, 25.506], [8.165, 5.074, 21.884], [9.628, 10.432, 21.43], [1.168, 1.616, 25.512], [6.424, 8.619, 25.51], [6.741, 10.366, 23.692], [5.267, 3.368, 25.082], [9.138, 4.437, 12.415], [5.151, 0.002, 15.967], [6.743, 6.869, 23.698], [5.275, 10.366, 25.083], [1.491, 10.368, 23.696], [4.018, 10.364, 23.501], [7.012, 4.964, 18.189], [9.268, 6.869, 23.498], [1.662, 6.799, 15.504], [2.61, 8.618, 23.984], [2.604, 1.618, 23.985], [5.797, 0.204, 20.353], [3.316, 1.63, 21.712], [1.494, 6.869, 23.69], [0.579, 3.011, 19.556], [0.018, 3.366, 25.084], [0.487, 0.009, 19.647], [7.86, 8.618, 23.985], [1.174, 8.616, 25.507], [2.774, 8.61, 21.856], [4.174, 3.003, 16.06], [0.138, 5.043, 21.266], [0.252, 4.469, 12.912], [7.093, 2.118, 17.924], [3.064, 3.931, 19.626], [5.004, 4.406, 15.427], [5.015, 5.475, 16.715], [3.957, 5.273, 14.282], [9.188, 6.692, 15.246], [0.169, 6.977, 19.699], [5.839, 3.078, 20.465], [6.59, 9.541, 16.391], [2.744, 6.863, 19.813], [2.45, 8.168, 16.422], [7.694, 3.655, 17.246], [5.267, 8.35, 21.078], [1.093, 5.277, 17.751], [2.045, 1.417, 17.385], [7.865, 0.116, 16.337], [3.789, 4.343, 12.331], [0.716, 1.49, 18.566], [5.581, 7.175, 11.75], [7.157, 8.344, 15.062], [6.596, 8.865, 18.057], [2.788, 2.138, 13.545], [4.084, 7.922, 16.827], [1.608, 4.196, 11.785], [3.253, 1.098, 15.539], [3.043, 9.912, 19.652]]}, "structure_after_r2SCAN": {"cell_angstrom": [10.5, 10.5, 31.0], "elements": "Si O Si O O O O O O Si O O Si O O O Si O O O Si O O O Si O O O O O Si O Si Si Si Si Si Si O O O O O Si Si O O O Si O O Si O Si Si O O Si O Si O O O O Si O O O O O Si O O Hf O O O O O O O O Hf Hf O Hf O O Hf O O O O O O O O O Hf Hf Hf Hf Hf Hf Hf O Hf O O O O O Hf Hf Hf Hf O O O Hf O O O Hf O O O Hf O O O O O Hf Hf O O O O Hf O Hf O O O O Mo O O Mo O O O O O Mo O Mo Mo O O O O Gd Mo O O O O O O Gd O", "tags": "00101001100001000111111100000101000011100011011011010110011001000110111021122122111211212121211222121211122111121121221122221122221212211212122111111111111111111111111111111", "positions_angstrom": [[4.132, 8.754, 6.19], [2.688, 8.373, 5.488], [10.678, 9.792, 12.63], [7.721, 10.191, 6.552], [9.764, 9.13, 13.759], [3.812, 10.216, 6.798], [1.936, 1.716, 6.309], [4.026, 2.857, 10.506], [4.267, 9.286, 12.243], [5.612, 3.394, 6.902], [0.353, 2.418, 8.398], [10.269, 0.332, 6.905], [8.254, 7.881, 8.726], [9.403, 2.73, 10.586], [8.756, 3.938, 8.161], [3.432, 5.638, 8.608], [9.342, 2.672, 8.992], [2.227, 1.201, 11.145], [1.337, 0.167, 13.333], [5.708, 0.976, 12.735], [4.157, 7.828, 11.542], [5.213, 4.962, 10.774], [8.137, 1.999, 12.861], [1.365, 6.519, 10.272], [0.407, 1.832, 6.86], [3.043, 1.366, 8.578], [9.001, 9.326, 8.708], [4.945, 4.82, 6.479], [0.233, 7.231, 5.81], [0.921, 8.718, 11.668], [9.237, 6.753, 6.248], [3.575, 7.879, 10.019], [8.638, 3.799, 6.534], [2.546, 6.866, 9.233], [3.883, 5.871, 7.054], [1.753, 7.31, 6.336], [1.404, 7.191, 11.75], [6.582, 2.365, 12.543], [4.724, 0.375, 10.321], [9.83, 2.774, 6.033], [2.514, 5.866, 6.158], [5.71, 3.415, 8.506], [0.356, 2.412, 12.751], [1.835, 1.558, 12.692], [7.04, 8.724, 6.332], [6.58, 2.72, 10.939], [1.071, 4.643, 14.703], [8.46, 1.379, 8.514], [5.47, 3.567, 10.086], [9.8, 0.309, 11.703], [4.424, 7.41, 7.078], [8.716, 7.99, 14.25], [5.634, 8.903, 5.528], [7.129, 7.876, 11.566], [9.467, 1.879, 11.959], [9.16, 6.843, 7.871], [8.917, 5.226, 5.821], [3.466, 1.389, 10.118], [7.95, 7.413, 10.238], [3.354, 1.25, 7.01], [6.888, 8.104, 7.854], [0.397, 6.461, 12.766], [7.098, 3.296, 6.237], [4.581, 2.198, 6.498], [8.854, 0.055, 7.664], [2.992, 10.376, 15.296], [5.79, 3.418, 13.461], [1.863, 7.658, 7.955], [7.976, 7.457, 12.88], [6.804, 9.484, 11.417], [5.417, 10.298, 11.676], [8.114, 7.74, 5.586], [10.0, 2.38, 25.323], [7.847, 2.351, 19.941], [8.484, 7.617, 19.924], [7.191, 2.378, 25.373], [10.0, 5.882, 25.321], [8.855, 9.422, 21.725], [2.261, 4.129, 23.562], [4.756, 9.378, 25.324], [5.982, 6.173, 20.982], [9.946, 4.684, 16.894], [2.199, 5.929, 19.533], [0.795, 11.127, 24.95], [10.501, 2.172, 17.531], [4.647, 7.611, 21.297], [4.751, 2.385, 25.319], [0.858, 9.422, 21.386], [8.628, 2.38, 23.85], [9.01, 11.125, 19.758], [4.792, 7.628, 23.364], [7.47, 4.368, 15.604], [10.006, 9.381, 25.324], [2.967, 6.958, 12.288], [3.541, 5.894, 21.785], [4.748, 5.882, 25.325], [7.19, 5.878, 25.374], [4.786, 4.136, 23.364], [7.686, 5.69, 20.177], [6.045, 7.629, 24.95], [7.662, 9.562, 20.078], [3.379, 5.88, 23.848], [10.405, 4.019, 21.282], [10.188, 7.636, 21.167], [2.249, 9.328, 19.85], [7.511, 4.129, 23.56], [0.798, 7.629, 24.946], [9.06, 4.119, 19.669], [2.027, 9.3, 17.735], [8.824, 2.404, 21.708], [0.867, 2.355, 21.6], [10.037, 4.128, 23.366], [0.683, 6.144, 16.002], [4.708, 4.267, 21.128], [8.628, 5.88, 23.85], [4.733, 11.008, 21.13], [10.04, 11.128, 23.366], [1.941, 5.88, 25.371], [8.896, 5.805, 21.744], [10.358, 11.178, 21.314], [1.94, 2.378, 25.377], [7.197, 9.381, 25.376], [7.514, 11.128, 23.558], [6.04, 4.13, 24.948], [9.228, 4.404, 12.757], [5.876, 0.678, 15.94], [7.516, 7.63, 23.563], [6.048, 11.128, 24.948], [2.264, 11.13, 23.562], [4.79, 11.126, 23.367], [7.534, 5.596, 18.084], [10.04, 7.631, 23.364], [1.92, 7.588, 15.297], [3.383, 9.38, 23.85], [3.377, 2.38, 23.851], [6.508, 0.933, 20.289], [4.045, 2.385, 21.59], [2.267, 7.631, 23.556], [1.251, 3.781, 19.397], [0.791, 4.128, 24.95], [1.191, 0.736, 19.555], [8.632, 9.38, 23.851], [1.947, 9.378, 25.373], [3.497, 9.357, 21.732], [4.444, 3.97, 15.971], [0.859, 5.783, 21.126], [0.407, 4.599, 13.01], [7.706, 2.68, 17.866], [3.757, 4.676, 19.511], [5.645, 5.076, 15.274], [5.797, 6.309, 16.409], [4.88, 5.924, 13.912], [9.473, 6.954, 15.217], [0.877, 7.724, 19.59], [6.554, 3.826, 20.412], [7.244, 10.094, 16.324], [3.438, 7.607, 19.695], [2.867, 8.881, 16.235], [8.279, 4.255, 17.231], [5.979, 9.1, 20.998], [1.694, 6.03, 17.616], [2.74, 2.098, 17.311], [8.64, 0.509, 16.125], [3.948, 4.486, 12.458], [1.403, 2.215, 18.473], [5.645, 7.234, 11.632], [7.493, 8.713, 15.094], [7.225, 9.549, 18.031], [2.96, 2.381, 13.478], [4.482, 8.46, 16.561], [1.709, 4.348, 11.824], [4.006, 1.806, 15.49], [3.752, 10.649, 19.539]]}, "run_times": ["melt and quench of 2 cells with the learned potential PET-MAD, 64 runs (173 atoms): 2,677 to 6,083 s each on 4 vCPUs (AMD EPYC, Intel Xeon).", "r²SCAN relaxation in VASP, 128 runs (173 atoms): 1,698 to 10,120 s each on 16 vCPUs (AMD EPYC, Intel Xeon).", "HSE06 single point in VASP, 4 runs (173 atoms): 1,449 to 2,208 s each on 16 vCPUs (AMD EPYC, Intel Xeon)."]}